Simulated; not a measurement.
{"formula": "NbNi15Ge4", "space_group": "P4/mmm", "property": "plasma frequency and Fermi velocity", "method": {"name": "r²SCAN", "program": "The DFT code and BoltzTraP2 26.3.1", "known_error": "In our tests on 28 metals, its plasma frequencies missed the measured ones by 13% in the median and were mostly too high, most of all in the magnets Fe and FeSn, at 1.7 and 2.6 times the measured."}, "notes": ["BoltzTraP2 interpolated the bands from 588 irreducible k-points. The sums over the Fermi surface are at 300 K, without spin–orbit coupling. The plasma frequency is Drude's, unscreened. All electrons are taken to have one mean free path λ, which isn't calculated. Correlations that make electrons heavier are left out."], "structure": {"cell": {"a": 3.561, "c": 17.718}, "sites": [["Nb", "1a", 0, 0, 0], ["Ni", "1c", 0.5, 0.5, 0], ["Ni", "2e", 0, 0.5, 0.5], ["Ni", "2h", 0.5, 0.5, 0.2025], ["Ni", "2h", 0.5, 0.5, 0.4006], ["Ni", "4i", 0, 0.5, 0.1031], ["Ni", "4i", 0, 0.5, 0.3018], ["Ge", "2g", 0, 0, 0.2054], ["Ge", "2g", 0, 0, 0.4018]], "relaxed_in": "r²SCAN", "starting_structure": "a calculated one from the Alexandria database"}, "values": {"plasma_frequency_eV": 1.9, "rms_fermi_velocity_1e5_m_per_s": 2.89, "resistivity_times_mean_free_path_1e-16_ohm_m2": 40.6, "lowest_plasma_frequency_eV": 1.24, "highest_plasma_frequency_eV": 2.16, "resistivity_times_mean_free_path_along_best_axis_1e-16_ohm_m2": 30.9, "resistivity_times_mean_free_path_along_worst_axis_1e-16_ohm_m2": 109}, "ground_state": {"method": "r²SCAN", "program": "dft", "energy_above_hull_meV_per_atom": 4, "magnetic_order": "none"}, "notes_on_the_results": {"notes": ["The plasma frequency is 2.16 eV in the ab plane and 1.24 along c, with a root mean square of 1.90. On their own k-mesh, these sums have 0.19 states per eV and atom at the Fermi level.", "The resistivity times λ is 30.9 × 10⁻¹⁶ Ω m² in the ab plane and 109 along c, with a harmonic mean of 40.6."]}, "run_times": {"this_property": ["r²SCAN single point with band energies, 8 runs (20 atoms, 256 k-points): from 20 s (bands at 45 k-points) to 66 s (bands at 320 k-points) on 16 vCPUs (Intel Xeon), summing to 5.8 min.", "BoltzTraP2, band interpolation and Boltzmann transport, 4 runs (20 atoms): from 4 s (15 bands, 108 irreducible k-points) to 8 s (15 bands, 588 irreducible k-points) on 4 vCPUs (Intel Xeon), summing to 25 s.", "Together these used 95 vCPU-minutes."]}}